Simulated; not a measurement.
{"formula": "RuTe2", "space_group": "Pnnm", "property": "point defect", "of": {"defect": "As on Te's site"}, "method": {"name": "DD-RSH-CAM supercell at one k-point, with the atoms held where r²SCAN left them after a search in PBEsol, and corrected for its size", "program": "VASP 6.6.1, with our DFT code for the band gap and the permittivities, and pydefect 0.10.1 for the correction", "known_error": "Four deep acceptors' levels were 0.4 to 1.2 eV deeper than measured."}, "notes": ["Charges from +1 to −1 were calculated, in a supercell of 48 atoms whose images lie 10.7 Å apart. There, at one mean-value k-point, away from Γ, VASP relaxed nine defect structures with PBEsol, and then, with r²SCAN, the best at each charge that the defect held. A relaxation stops, often at its first step in the second functional, once it is predicted to gain under 4 meV more in the first or 8 meV in the second, and that gain is counted. One that runs out of steps may have up to 50 meV left. The size correction (after Kumagai and Oba) uses a static permittivity of 19 to 28 by axis.", "This method can miss carriers that trap themselves on low-spin Co in its oxides, so it may miss one on Ru here, and a shallow level may in truth be deep.", "Only the nearest neighbours are listed, so longer bonds may be left out.", "A shallow level's depth isn't the hybrid's own, since the model takes its mass and permittivity from the study in r²SCAN."], "caution": "Some of these results are doubtful; see the notes after them.", "structure": {"cell": {"a": 5.334, "b": 6.441, "c": 4.039}, "sites": [["Ru", "2a", 0, 0, 0], ["Te", "4g", 0.2196, 0.3671, 0]], "relaxed_in": "r²SCAN", "starting_structure": "a measured one from the Crystallography Open Database"}, "values": {"host_band_gap_eV": 0.95, "stable_charges": [0, -1], "further_charges_may_be_stable": true, "transition_levels": [{"charges": "0/-1", "above_valence_band_eV": 0.01, "below_conduction_band_eV": 0.94, "kind": "shallow acceptor"}]}, "ground_state": {"method": "r²SCAN", "program": "our DFT code", "energy_above_hull_meV_per_atom": 0, "magnetic_order": "none"}, "notes_on_the_results": {"notes": ["VASP then ran DD-RSH-CAM on three of the defect's structures and on the perfect cell, with the atoms held. Those are the states that were stable in r²SCAN or might become so, and the hybrid hasn't tested any other charge. The valence-band top is the perfect cell's highest level, moved by r²SCAN's step from its k-point to the true top, and the gap of 1.0 eV is DD-RSH-CAM's by our DFT code. These values leave out spin–orbit coupling, which narrows the ground state's gap by 0.06 eV. DD-RSH-CAM's share of exact exchange falls from 100% at short range to 6% at long range, which is the inverse of the crystal's electronic permittivity, and is half way between at 0.4 Å. Where a band edge is made of d levels whose shell isn't full, DD-RSH-CAM's gap can be far too wide: by 1 to 3 eV in the monoxides from MnO to NiO (Liu et al., 2020, J. Phys.: Condens. Matter 32, 015502). In our tests it is 0.7 eV too wide in TiO₂, whose shell is empty, and in LiCoO₂, whose cobalt has no moment, it is 6.5 eV where HSE06 gives 4.2.", "The study in r²SCAN has these doubts. At a charge of +1, but for the move of the valence-band top to HSE06's, holes are bound hardly more deeply than in the perfect crystal, if at all, and may lie on the host. So that charge isn't counted. Whether a charge more positive than −1 is stable isn't known, since that turns on an energy that this method can't give. The hybrid ran only on its structures, so a level beside a charge of +1 isn't settled here either.", "As the Fermi level rises through the gap, the defect's charge goes from 0 to −1. (0/−1) is shallow: no deeper state of its hole was found, and a hydrogen-like model with a calculated band mass of 0.42 free-electron masses binds it by roughly 0.01 eV. No positive state was found to be stable in the gap (though the crossing (+1/−1) lies only 0.10 eV inside the valence band).", "Counting from the valence-band top, the study from r²SCAN's energies, in HSE06's gap of 1.1 eV, has (+1/−1) at 0.14 eV. That puts (+1/−1) 0.93 eV below HSE06's conduction-band bottom. Not all of that study's levels are settled.", "At a charge of −1, it has 3 Ru at 2.58 Å and 1 Te at 2.79 Å, where Te had 3 Ru at 2.65 Å and 1 Te at 2.90 Å.", "The remaining notes are on the crystal's structure and ground state.", "Without spin–orbit coupling, a narrow gap in r²SCAN of a compound of Sb, Te, Hg or Tl can be too wide as well as too narrow."]}, "run_times": {"this_property": ["Our DFT code, r²SCAN DFPT permittivity and Born charges with their ground state (6 atoms, 160 k-points, further k-points of its own for the field's response): 44 s on 4 vCPUs (AMD EPYC 9R45).", "Our DFT code, RPA@r²SCAN dielectric matrix at one q-point with its ground state (6 atoms, 4 k-points, 1,246 empty bands, 150 eV screening cutoff): 36 s on 16 vCPUs (Intel Xeon).", "Our DFT code, DD-RSH-CAM single point, 2 runs (6 atoms, 128 k-points): 60 to 74 s each on 16 vCPUs (Intel Xeon).", "Our DFT code, DD-RSH-CAM's screened stand-in single point with band energies (6 atoms, 128 k-points, bands at 5 k-points): 2.0 min on 16 vCPUs (Intel Xeon).", "Our DFT code, r²SCAN single point (6 atoms, 72 k-points): 5 s on 4 vCPUs (Intel Xeon 6975P-C).", "Our DFT code, HSE06 single point with band energies (6 atoms, 128 k-points, bands at 5 k-points): 91 s on 16 vCPUs (AMD EPYC).", "Our DFT code, r²SCAN single point with band energies (6 atoms, 180 k-points, bands at 4 k-points): 10 s on 4 vCPUs (Intel Xeon Platinum 8488C).", "Our DFT code, r²SCAN DFPT Γ-point phonons, permittivity and Born charges with their ground state (6 atoms, 160 k-points, further k-points of its own for the field's response): 82 s on 4 vCPUs (AMD EPYC 9R45).", "pydefect, finite-size charge corrections, 10 runs: 2 to 4 s each on 4 vCPUs (AMD EPYC), summing to 29 s.", "Its runs, timed or not, include those on the perfect crystal, and the semilocal search for the defect's structures."]}}